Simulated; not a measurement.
{"formula": "Zr2TaSi2", "space_group": "P4/mbm", "property": "relaxed structure and formation energy", "method": {"name": "r²SCAN", "program": "dft", "known_error": "On alloys and other crystals with few anions or none in our tests, it missed measured formation enthalpies by 0.05 eV per atom and volumes by 1.5% on average. Its competing phases and elements may have used any of our builds. Put on one zero, their energies agreed within 0.13 meV per atom in nine of ten, but about one magnetic run in fifty ended in another state."}, "notes": ["A learned potential took the relaxation's first steps, and DFT finished it. No distortion of lower symmetry was looked for, except any that an order of spins or orbitals brings, so the crystal may be unstable against one.", "The values with spin–orbit coupling rest on a further run, with no atom moved. All the others leave it out.", "The hull is built from a list of measured and predicted phases of these elements, in the same method. Most of those were relaxed by a learned potential and then loosely by DFT, which in a few left the potential's cell as it was.", "In our tests the cohesive energies of 22 transition metals missed by 0.4 eV per atom on average, and a compound carries its elements' errors in proportion.", "The states at the Fermi level are averaged over about 0.1 eV.", "The formation energy is relative to ω-Zr (lower in r²SCAN than its usual form), bcc Ta and diamond Si.", "Our list of phases has no other structure of this formula, so none was compared."], "values": {"formation_energy_eV_per_atom": -0.883, "energy_above_hull_meV_per_atom": 0, "cohesive_energy_eV_per_atom": 6.62, "band_gap_eV": 0.0, "states_at_fermi_level_per_eV_per_atom": 0.35, "unenhanced_sommerfeld_coefficient_mJ_per_K2_per_mol_of_atoms": 0.83, "density_g_per_cm3": 7.91, "volume_Å3_per_atom": 17.62, "magnetic_order": "none", "formation_energy_with_spin_orbit_eV_per_atom": -0.883, "band_gap_with_spin_orbit_eV": 0.0, "states_at_fermi_level_with_spin_orbit_per_eV_per_atom": 0.36, "dimensions_of_bonding": 3, "is_polar": false, "nearest_neighbours_Å": {"Si–Si": 2.43, "Zr–Si": 2.69, "Ta–Si": 2.71}, "neighbours": {"Zr": "6 Si (2 at 2.69 and 4 at 2.81 Å), 4 Ta at 3.15 Å and 5 Zr (1 at 3.40 and 4 at 3.58 Å)", "Ta": "4 Si at 2.71 Å and 8 Zr at 3.15 Å [distorted cuboctahedron]", "Si": "1 Si at 2.43 Å, 6 Zr (2 at 2.69 and 4 at 2.81 Å) and 2 Ta at 2.71 Å"}, "shortest_distances_of_other_pairs_Å": {"Ta–Ta": 3.75}, "lowest_mixture_of_other_formulas": [{"formula": "Zr3Si2", "space_group": "P4/mbm", "share_of_atoms": 0.4, "formation_energy_eV_per_atom": -0.928, "structure_is_from": "the Materials Project"}, {"formula": "Zr2Ta3Si4", "space_group": "P2_1/c", "share_of_atoms": 0.36, "formation_energy_eV_per_atom": -0.865, "structure_is_from": "Alexandria"}, {"formula": "ZrTaSi", "space_group": "Pnma", "share_of_atoms": 0.24, "formation_energy_eV_per_atom": -0.781, "structure_is_from": "OQMD"}], "energy_above_that_mixture_meV_per_atom": -12}, "structure": {"cell": {"a": 6.857, "c": 3.748}, "sites": [["Zr", "4g", 0.1751, 0.6751, 0], ["Ta", "2b", 0, 0, 0.5], ["Si", "4h", 0.3746, 0.8746, 0.5]], "relaxed_in": "r²SCAN", "before_relaxation": {"source": "a calculated one from the Open Quantum Materials Database", "space_group": "P4/mbm", "cell": {"a": 6.878, "c": 3.747}, "sites": [["Zr", "4g", 0.175, 0.675, 0], ["Ta", "2b", 0, 0, 0.5], ["Si", "4h", 0.3745, 0.8745, 0.5]]}}, "notes_on_the_results": {"notes": ["The relaxed crystal is itself among the listed phases, one from OQMD.", "No lower state came from starting with parallel or opposed spins."]}, "run_times": {"relaxation_and_ground_state": ["The learned potential PET-MAD, first guess at the structure, which DFT may not use (10 atoms): 12 s on 4 vCPUs (AMD EPYC).", "r²SCAN single point, 12 runs: from 7 s (10 atoms, 48 k-points, spin-polarised) to 37 s (20 atoms, 90 k-points, spin-polarised, light settings) on 4 vCPUs, summing to 3.4 min.", "r²SCAN relaxation, 2 runs (10 atoms, 5 steps): 11 s (216 k-points) and 29 s (450 k-points) on 4 vCPUs (Intel Xeon).", "r²SCAN single point with band energies (10 atoms, 252 k-points, bands at 138 k-points): 12 s on 4 vCPUs (AMD EPYC 9R45).", "r²SCAN single point with density of states (10 atoms, 108 k-points, 864-point k-mesh for the density of states): 12 s on 4 vCPUs (Intel Xeon 6975P-C).", "r²SCAN+SOC single point with density of states (10 atoms, 108 k-points, 864-point k-mesh for the density of states): 91 s on 4 vCPUs (Intel Xeon Platinum 8124M).", "Together these used 25 vCPU-minutes."]}}